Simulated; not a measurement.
{"material": "amorphous SiO₂", "defect": "Sn in place of Si", "method": "These results are calculated by density functional theory, in the hybrid HSE06 unless a key names another functional. The film is modelled by 6 periodic cells, with no surface, which were chosen from 12 for a low energy, a wide gap and few dangling bonds. First the learned potential PET-MAD-S 1.6 quenched them from the melt at about 80 K/ps, with springs to keep hot anions from pairing. r²SCAN then aged each by keeping whichever of over 100 local disturbances lowered it, and r²SCAN+rVV10 relaxed it to zero stress. Plain r²SCAN then relaxed its atoms once more. Each site is a random Si atom of a cell. The film only relaxes about the defect, and isn't melted or annealed with it, so an impurity that was there during growth may be bonded otherwise. Our plane-wave PAW DFT code relaxed each charge at fixed volume and spin, first in r²SCAN (500 eV) from distorted starts and from the neighbouring charges' structures, and then in HSE06 (450 eV) from the best of those, at the k-point (¼, ¼, ¼), with Γ too for the band edges. Spin–orbit coupling and zero-point motion are left out. Charged cells have Kumagai and Oba's correction, and vertical levels that of Gake et al., both in our own code, with the film's dielectric constants from perturbation theory in r²SCAN, at Γ in one to three of its cells.", "known_error": "In our tests, mostly on vacancies, H and main-group guests in oxides and nitrides, a site's thermodynamic level in HSE06 moved by 0.05 eV in VASP at the same structures (root mean square), by 0.2 in a cell four times as large, and by 0.2 with 60% more starts, which moved a mean of six sites by 0.1. Most hardly moved, and a few by 1 eV or more. Those starts moved HSE06's vertical levels by 0.4 eV, and formation energies in both HSE06 and r²SCAN by 0.2, apart from two sites in Si₃N₄. Where we compared them, HSE06's gaps of such cells lay from about 1.5 eV under measured ones (SiO₂ and AlN) to about 1 over (Nb₂O₅), so whether a level near an edge is in a real film's gap isn't settled.", "check_against_measurements": "In HSE06, eleven vertical levels in amorphous oxides were 0.9 eV from measured absorption, photoemission and detrapping energies (root mean square), which misses our bar of 0.6, though an absorption also has the attraction that these leave out. The error in a change was 1.2 eV, against 2.1 for predicting none. HSE06's thermodynamic levels in two silicate glasses failed against redox potentials in melts: under 80% of pairs were in order, and changes were worse than predicting none. A melt compensates each charge and these cells don't, and the errors follow the defect's charge, by about 1 eV for each unit.", "warnings": ["Some of these results are doubtful; see the notes after them."], "definitions": "A level is the Fermi level at which two relaxed charges are equal in energy, whatever barrier lies between them. A vertical level keeps the atoms of its first charge, and has no attraction between electron and hole. Each method's edges are its own highest filled and lowest empty levels of the same cell with nothing added. They can be tail states, and they and the film's own traps can lie on the miscoordinated atoms that a fast quench leaves. U is the level at which a charge gains an electron less that at which it loses one. It is given only at sites where every carrier is on or beside the defect, and the spin on the Sn changes in both steps with no bond between anions made or broken, so its mean needn't be the difference of the mean levels. A carrier counts as spread if under about half of it lies in a sphere of 15 atoms' volume. So small a cell can't hold a shallow, hydrogen-like state. A state with no unpaired electron is spin-restricted. Each method has its own state of each charge, which is the lowest that it found, except that one with a spread carrier has to be 0.7 eV lower to count, and one with a carrier trapped elsewhere 0.5 eV. Charges that weren't tried can be lower, as the film itself can trap further carriers. A bond is any contact within 0.45 Å of the covalent radii's sum that no third atom bridges at over 80°. Formation energies have the Fermi level at the method's own valence edge, and exchange atoms with grey Sn and Si. They leave out what the glass itself gained, where undoing the defect shows a gain. If the Sn held all the change, its formal valence would be the charge plus 4. An atom's spin or share is that in its Voronoi cell.", "charges_tried": ["+1", "0", "−1", "−2"], "site": "3 of 6", "place_angstrom": [8.11, 8.6, 9.3], "bonds_of_the_Si_that_was_there_in_r2scan": "O at 1.60, O at 1.63, O at 1.63, O at 1.63 Å", "the_host_cells_atoms_by_number_of_bonds_in_r2scan": {"O": {"2": 72}, "Si": {"4": 36}}, "structure_before_relaxing_made_from_the_r2scan_host": {"lattice_angstrom": [[11.573, 0.278, -0.173], [0.278, 11.647, -0.398], [-0.173, -0.398, 12.012]], "positions_angstrom": {"O1": [11.55, 1.8, 0.83], "O2": [6.22, 11.76, 7.34], "O3": [9.06, 4.94, 7.55], "O4": [9.46, 1.67, 4.5], "O5": [2.82, 9.29, 10.07], "O6": [7.83, 0.16, 9.58], "O7": [5.97, 9.45, 3.18], "O8": [5.04, 8.09, 9.3], "O9": [9.36, 8.62, 0.98], "O10": [10.92, 0.62, 6.37], "O11": [7.13, 5.08, 9.16], "O12": [0.29, 8.32, 0.13], "O13": [6.18, 2.17, 6.28], "O14": [11.46, 4.52, 8.47], "O15": [6.84, 6.25, 6.73], "O16": [9.42, 6.23, 2.07], "O17": [9.95, 2.42, 8.13], "O18": [7.97, 3.73, 5.26], "O19": [4.25, 6.67, 6.3], "O20": [4.4, 7.66, 2.12], "O21": [3.64, 11.32, 11.55], "O22": [7.16, 9.54, 8.37], "O23": [1.06, 10.72, 11.32], "O24": [9.03, 8.34, 3.58], "O25": [0.81, 1.28, 8.5], "O26": [10.84, 4.31, 1.14], "O27": [2.21, 3.88, 9.85], "O28": [11.27, 8.5, 5.04], "O29": [9.69, 3.98, 3.41], "O30": [7.28, 8.12, 10.61], "O31": [9.84, 0.25, 11.17], "O32": [7.1, 7.46, 2.0], "O33": [9.38, 9.54, 9.69], "O34": [6.67, 11.41, 4.75], "O35": [1.03, 6.26, 1.43], "O36": [5.77, 2.05, 1.22], "O37": [2.91, 9.65, 0.79], "O38": [0.55, 5.64, 10.83], "O39": [10.62, 11.47, 8.32], "O40": [3.7, 2.53, 2.79], "O41": [3.81, 9.52, 7.5], "O42": [4.88, 0.26, 3.14], "O43": [10.87, 10.9, 0.81], "O44": [11.3, 9.16, 2.58], "O45": [2.97, 0.24, 9.46], "O46": [2.83, 4.79, 7.46], "O47": [3.2, 2.32, 7.94], "O48": [2.83, 7.27, -0.07], "O49": [8.33, 0.5, 6.56], "O50": [5.54, 6.06, 10.92], "O51": [5.14, 8.74, -0.09], "O52": [2.07, 9.24, 5.57], "O53": [10.55, 3.68, 5.95], "O54": [6.18, 2.53, 3.71], "O55": [4.28, 10.4, 4.9], "O56": [2.76, 7.27, 8.41], "O57": [4.34, 1.89, 10.96], "O58": [8.51, 7.28, 8.47], "O59": [1.81, 7.33, 3.75], "O60": [1.57, 6.69, 6.22], "O61": [5.64, 11.17, 9.85], "O62": [9.91, 10.68, 4.3], "O63": [0.06, 3.0, 11.02], "O64": [4.72, 4.18, 9.17], "O65": [2.75, 4.99, 2.92], "O66": [5.87, 7.0, 4.3], "O67": [11.7, 5.56, 3.37], "O68": [1.82, 3.33, 1.11], "O69": [5.49, 4.56, 5.28], "O70": [2.43, 0.01, 6.89], "O71": [6.23, 3.59, 11.29], "O72": [4.28, 4.17, 0.85], "Si73": [10.28, 3.91, 7.55], "Si74": [9.55, 11.15, 9.48], "Si75": [2.54, 10.13, 11.44], "Si76": [1.23, 6.99, 0.02], "Si77": [10.85, 9.31, 1.02], "Si78": [2.36, 0.97, 8.18], "Si79": [3.82, 8.29, 0.74], "Si80": [5.73, 7.65, 10.69], "Si81": [1.28, 7.89, 5.18], "Si82": [9.57, 0.42, 5.51], "Si83": [10.37, 9.19, 3.91], "Si84": [7.85, 5.89, 7.96], "Si85": [3.59, 8.6, 8.82], "Si86": [5.63, 6.13, 5.65], "Si87": [6.75, 11.07, 8.69], "Si88": [8.7, 7.67, 2.13], "Si89": [5.91, 4.7, 10.13], "Si90": [0.65, 4.19, 10.08], "Si91": [2.87, 6.34, 7.09], "Si92": [5.47, 10.8, 3.89], "Si93": [10.89, 1.11, 7.92], "Si94": [5.82, 7.87, 2.92], "Si95": [3.24, 10.19, 6.12], "Si96": [6.72, 0.65, 6.44], "Si97": [4.03, 0.35, 10.66], "Si98": [0.32, 3.05, 0.6], "Si99": [9.45, 3.27, 4.8], "Si100": [10.43, 5.05, 2.49], "Si101": [5.29, 3.13, 0.09], "Si102": [1.47, 5.98, 2.95], "Si103": [3.26, 3.78, 8.63], "Si104": [3.12, 3.77, 1.92], "Si105": [5.14, 1.8, 2.71], "Si106": [6.44, 3.27, 5.12], "Si107": [11.2, 0.36, 0.21], "Sn108": [8.11, 8.6, 9.3]}}, "gap_in_hse06_ev": 7.48, "gap_in_r2scan_ev": 6.37, "levels": [{"charges": "+1/0", "above_valence_edge_in_hse06_ev": -0.42, "below_conduction_edge_in_hse06_ev": 7.9, "notes_on_hse06": ["Here it lies below the valence edge, so charge +1 is at best metastable.", "Here the spin changes on the atoms beside the Sn, and hardly on the Sn itself."]}, {"charges": "0/−1", "above_valence_edge_in_hse06_ev": 5.64, "below_conduction_edge_in_hse06_ev": 1.83, "above_valence_edge_in_r2scan_ev": 4.63}, {"charges": "−1/−2", "above_valence_edge_in_hse06_ev": 5.78, "below_conduction_edge_in_hse06_ev": 1.7, "above_valence_edge_in_r2scan_ev": 4.92}], "vertical_levels": [{"from_charge": "+1", "to_charge": "0", "above_valence_edge_in_hse06_ev": 0.99, "below_conduction_edge_in_hse06_ev": 6.48}, {"from_charge": "0", "to_charge": "−1", "above_valence_edge_in_hse06_ev": 7.45, "below_conduction_edge_in_hse06_ev": 0.03}, {"from_charge": "−1", "to_charge": "0", "above_valence_edge_in_hse06_ev": 3.56, "below_conduction_edge_in_hse06_ev": 3.92}, {"from_charge": "−1", "to_charge": "−2", "above_valence_edge_in_hse06_ev": 7.89, "below_conduction_edge_in_hse06_ev": -0.41, "notes_on_hse06": ["Here it lies within the conduction band."]}, {"from_charge": "−2", "to_charge": "−1", "above_valence_edge_in_hse06_ev": 4.11, "below_conduction_edge_in_hse06_ev": 3.37}], "u_by_charge_in_hse06_ev": {"−1": 0.14}, "states_in_hse06": [{"charge": "+1", "unpaired_electrons": 1, "carriers": "on or beside the defect", "correction_included_in_hse06_ev": 0.54, "bonds_of_the_added_Sn": "O at 1.90, O at 1.90, O at 1.91, O at 2.04 Å", "atoms_with_most_spin": [{"atom": "O58", "spin": 0.72, "from_the_added_atom_angstrom": 2.0, "bonds": "Si at 1.69, Sn at 2.04 Å"}, {"atom": "O3", "spin": 0.13, "from_the_added_atom_angstrom": 4.3, "bonds": "Si at 1.57, Si at 1.62 Å"}, {"atom": "O15", "spin": 0.11, "from_the_added_atom_angstrom": 4.0, "bonds": "Si at 1.59, Si at 1.67 Å"}], "other_minima": [{"uncorrected_energy_over_this_in_hse06_ev": -0.28, "unpaired_electrons": 1, "carriers": "some trapped elsewhere in the film"}], "unpaired_electrons_tried_in_either_method": [1], "starts": {"HSE06": 3, "r²SCAN": 9}, "largest_force_ev_per_angstrom": 0.047, "relaxed_positions_of_atoms_that_moved_over_0.15_angstrom": {"O1": [11.78, 1.78, 0.91], "O2": [6.34, 12.03, 7.48], "O6": [7.92, 0.22, 9.77], "O13": [6.05, 2.19, 6.17], "O15": [6.74, 6.13, 6.7], "O16": [9.52, 6.3, 1.96], "O22": [7.14, 9.73, 8.34], "O29": [9.53, 4.18, 3.47], "O30": [7.24, 7.59, 10.82], "O31": [10.1, 0.5, 11.12], "O33": [9.67, 9.7, 9.96], "O34": [6.6, 11.32, 4.92], "O49": [8.32, 0.69, 6.45], "O50": [5.21, 5.88, 10.79], "O54": [6.3, 2.55, 3.62], "O57": [4.18, 1.95, 11.05], "O58": [8.48, 7.16, 8.13], "O61": [5.73, 11.35, 9.94], "O64": [4.73, 3.97, 9.03], "O69": [5.49, 4.57, 5.12], "Si74": [9.69, 11.29, 9.56], "Si80": [5.63, 7.43, 10.72], "Si84": [7.72, 5.67, 7.88], "Si87": [6.83, 11.26, 8.78], "Si89": [5.79, 4.56, 10.08], "Sn108": [8.16, 8.62, 9.52]}}, {"charge": "0", "unpaired_electrons": 0, "lowest_of_the_charges_tried_at_fermi_levels": "below 5.64 eV", "formation_energy_in_r2scan_ev": 5.01, "bonds_of_the_added_Sn": "O at 1.91, O at 1.92, O at 1.92, O at 1.93 Å", "unpaired_electrons_tried_in_either_method": [0], "starts": {"HSE06": 2, "r²SCAN": 8}, "largest_force_ev_per_angstrom": 0.043, "relaxed_positions_of_atoms_that_moved_over_0.15_angstrom": {"O2": [6.28, 11.98, 7.43], "O3": [8.77, 4.52, 7.59], "O11": [7.01, 5.19, 9.24], "O13": [6.36, 2.29, 6.26], "O14": [11.28, 4.56, 8.5], "O17": [10.04, 2.3, 8.11], "O18": [7.97, 3.88, 5.02], "O22": [7.14, 9.68, 8.26], "O27": [2.12, 3.89, 9.71], "O29": [9.83, 3.86, 3.32], "O30": [7.24, 7.82, 10.83], "O31": [10.0, 0.45, 11.12], "O33": [9.65, 9.66, 9.9], "O50": [5.27, 5.99, 10.93], "O58": [8.72, 6.99, 8.27], "O61": [5.78, 11.31, 9.91], "Si74": [9.7, 11.24, 9.51], "Si84": [7.78, 5.72, 7.93], "Si87": [6.85, 11.19, 8.71], "Sn108": [8.24, 8.49, 9.33]}}, {"charge": "−1", "unpaired_electrons": 1, "carriers": "on or beside the defect", "lowest_of_the_charges_tried_at_fermi_levels": "above 5.64 eV and below 5.78 eV", "formation_energy_in_r2scan_ev": 9.63, "correction_included_in_hse06_ev": 0.29, "bonds_of_the_added_Sn": "O at 2.00, O at 2.02, O at 2.03, O at 2.04 Å", "atoms_with_most_spin": [{"atom": "Sn108", "spin": 0.54}, {"atom": "O58", "spin": 0.15, "from_the_added_atom_angstrom": 2.0, "bonds": "Si at 1.58, Sn at 2.02 Å"}, {"atom": "O33", "spin": 0.14, "from_the_added_atom_angstrom": 2.0, "bonds": "Si at 1.59, Sn at 2.04 Å"}], "unpaired_electrons_tried_in_either_method": [1], "starts": {"HSE06": 1, "r²SCAN": 13}, "largest_force_ev_per_angstrom": 0.012, "relaxed_positions_of_atoms_that_moved_over_0.15_angstrom": {"O1": [11.82, 1.81, 1.01], "O2": [6.42, 11.73, 7.47], "O3": [8.7, 4.47, 7.72], "O4": [9.64, 1.76, 4.49], "O6": [7.95, 0.36, 9.78], "O11": [6.91, 5.24, 9.2], "O13": [6.05, 2.08, 6.27], "O14": [11.22, 4.56, 8.62], "O15": [6.66, 5.94, 6.63], "O16": [9.54, 6.33, 2.02], "O17": [10.05, 2.28, 8.2], "O18": [7.89, 3.59, 5.29], "O19": [4.13, 6.54, 6.12], "O22": [7.53, 9.61, 8.6], "O25": [0.87, 1.06, 8.58], "O26": [10.83, 4.21, 1.3], "O27": [2.07, 3.88, 9.8], "O29": [9.58, 4.21, 3.56], "O30": [7.28, 7.73, 10.84], "O31": [10.11, 0.69, 11.21], "O33": [9.65, 9.92, 10.38], "O45": [3.18, 0.19, 9.39], "O49": [8.33, 0.63, 6.45], "O50": [5.19, 6.04, 10.89], "O53": [10.46, 3.75, 6.06], "O54": [6.23, 2.37, 3.68], "O56": [2.91, 7.2, 8.41], "O58": [8.53, 7.06, 7.98], "O61": [5.82, 11.24, 9.95], "O68": [1.86, 3.48, 1.16], "O69": [5.37, 4.41, 5.07], "Si73": [10.14, 3.81, 7.67], "Si74": [9.67, 11.37, 9.73], "Si84": [7.7, 5.73, 7.87], "Si86": [5.52, 5.97, 5.51], "Si87": [7.01, 11.08, 8.85], "Si89": [5.73, 4.73, 10.13], "Si93": [10.94, 0.96, 7.97], "Si107": [11.34, 0.48, 0.24], "Sn108": [8.72, 8.29, 9.57]}}, {"charge": "−2", "unpaired_electrons": 0, "carriers": "on or beside the defect", "lowest_of_the_charges_tried_at_fermi_levels": "above 5.78 eV", "formation_energy_in_r2scan_ev": 14.55, "correction_included_in_hse06_ev": 1.34, "bonds_of_the_added_Sn": "O at 2.07, O at 2.12, O at 2.13, O at 2.36 Å", "other_minima": [{"uncorrected_energy_over_this_in_hse06_ev": 0.28, "unpaired_electrons": 0}], "unpaired_electrons_tried_in_either_method": [0, 2], "starts": {"HSE06": 2, "r²SCAN": 31}, "largest_force_ev_per_angstrom": 0.027, "relaxed_positions_of_atoms_that_moved_over_0.15_angstrom": {"O1": [11.93, 1.81, 0.98], "O2": [6.49, 11.86, 7.5], "O3": [8.96, 5.18, 7.65], "O4": [9.68, 1.85, 4.43], "O6": [7.81, 0.39, 10.04], "O7": [5.82, 9.33, 3.23], "O8": [5.21, 8.24, 9.11], "O9": [9.45, 8.78, 0.96], "O10": [10.86, 0.75, 6.47], "O11": [6.87, 4.29, 8.7], "O13": [5.94, 2.0, 6.12], "O14": [11.29, 4.62, 8.59], "O15": [6.73, 5.93, 6.46], "O16": [9.61, 6.4, 2.02], "O17": [9.83, 2.56, 8.17], "O18": [7.87, 3.55, 5.36], "O19": [4.14, 6.49, 6.08], "O20": [4.51, 7.53, 1.88], "O22": [7.7, 9.74, 8.44], "O24": [9.05, 8.51, 3.52], "O25": [0.67, 1.23, 8.67], "O26": [10.83, 4.16, 1.37], "O27": [2.01, 3.89, 9.86], "O29": [9.5, 4.33, 3.58], "O30": [7.46, 8.16, 10.85], "O31": [10.14, 0.76, 11.25], "O33": [9.73, 10.0, 10.44], "O34": [6.59, 11.17, 4.9], "O36": [5.76, 1.91, 1.15], "O37": [3.1, 9.48, 0.62], "O38": [0.4, 5.68, 10.92], "O39": [10.36, 11.63, 8.4], "O43": [11.0, 11.07, 0.85], "O47": [2.93, 2.32, 7.91], "O48": [2.82, 7.12, -0.17], "O49": [8.29, 0.69, 6.32], "O50": [5.76, 5.87, 10.58], "O51": [5.23, 8.38, -0.48], "O53": [10.42, 3.87, 6.04], "O54": [6.29, 2.41, 3.58], "O55": [4.1, 10.5, 4.84], "O56": [2.95, 7.23, 8.36], "O58": [7.18, 6.87, 8.81], "O62": [10.04, 10.83, 4.26], "O63": [-0.05, 3.08, 11.17], "O64": [4.47, 4.0, 9.27], "O66": [5.8, 6.82, 4.1], "O68": [1.87, 3.53, 1.11], "O69": [5.34, 4.37, 5.01], "O70": [2.24, 0.0, 6.92], "O71": [6.22, 3.4, 11.19], "Si73": [10.11, 4.07, 7.63], "Si74": [9.58, 11.44, 9.83], "Si75": [2.63, 10.03, 11.35], "Si77": [10.92, 9.46, 0.99], "Si78": [2.19, 0.94, 8.23], "Si79": [3.99, 8.1, 0.44], "Si80": [6.14, 7.47, 10.27], "Si82": [9.64, 0.58, 5.44], "Si84": [7.42, 5.61, 7.9], "Si85": [3.73, 8.6, 8.74], "Si86": [5.51, 5.94, 5.42], "Si87": [7.01, 11.09, 8.85], "Si88": [8.79, 7.79, 2.08], "Si89": [5.86, 4.42, 9.96], "Si90": [0.49, 4.25, 10.18], "Si93": [10.73, 1.2, 8.02], "Si94": [5.82, 7.78, 2.79], "Si99": [9.4, 3.4, 4.87], "Si103": [3.04, 3.75, 8.64], "Si106": [6.35, 3.11, 5.03], "Si107": [11.39, 0.48, 0.23], "Sn108": [8.95, 8.31, 9.42]}}], "notes_on_the_results": {"warnings": ["HSE06 often shares a hole between two O in silica, as at five of our six sites of Al there, where spin resonance finds it on one."]}}